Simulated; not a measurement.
{"material": "amorphous Si₆₇Ba₃₃ oxide", "family": "silicate glasses and oxynitrides", "design": {"base": "Si", "second": "Ba", "second_percent": 33, "third": null, "third_percent": 0, "fourth": null, "fourth_percent": 0, "nitrogen": 0}, "nominal_atomic_percent": {"Ba": 12.36, "O": 62.55, "Si": 25.09}, "method": "One cell of this glass, which learned potentials quenched from the melt and DFT then relaxed. One cell's values scatter about the glass's. Springs kept the hot anions from pairing. So fast a quench leaves more disorder than a real glass has, and the composition may really crystallise or unmix. VASP then calculated the cells in r²SCAN+rVV10 at one k-point, without spin. A cell counts as relaxed if no force is over 0.15 eV/Å. A learned potential proposes how the ions follow a strain or a field, and directions in which it slides are pinned. That can leave one cell's modulus a fifth too high. The moduli are Voigt's averages, an upper bound. Neighbours are counted within 1.32 times the cation's usual distance to its three nearest anions, and their means are over the cations. The mean bond length averages each kind of bond's median. The formation energy is from the elements' crystals and molecules, whose runs had their own cutoff and k-meshes, with no correction. The electrons' responses are plain r²SCAN's. The spectrum is of independent electrons on a finer mesh, with the empty bands raised by HSE06's shift. Tauc's line is fitted where α is 30,000 to 200,000 per cm, and no gap is given where it ends well below the cells' lowest transitions. The index is at 633 nm, from ε∞ in a finite field, with that spectrum's dispersion.", "check_against_measurements": {"summary": "Against measurements on dense films and bulk glasses of oxides and oxynitrides, this method's mean error, and its root-mean-square error in a change, were: density 1% low and 5% (45 cases); Young's modulus 18% low and 21% (29 cases); index 1% high and 3% (34 cases); dielectric constant κ 3% low and 37% (76 cases); Tauc gap 13% low and 23% (31 cases, and 1 with no value). Over amorphous materials of all sorts, they were 1% high and 2% for 50 bond lengths, and 1% high and 13% for 53 coordination numbers. No formation energy or thermal conductivity was compared.", "properties": {"density": {"bar": "met", "least_change_taken_as_resolved": "12%"}, "Young's modulus": {"bar": "missed, with an error in a change of 21% (23% among films), against a bar of 11% and 64% for predicting no change", "least_change_taken_as_resolved": "26%"}, "refractive index": {"bar": "missed, with an error in a change of 4.1% among films, against a bar of 3.5% and 19% for predicting no change", "least_change_taken_as_resolved": "7%"}, "dielectric constant κ": {"bar": "missed, with an error in a change of 37% (45% among films), against a bar of 15% and 90% for predicting no change", "least_change_taken_as_resolved": "57%"}, "Tauc gap": {"bar": "missed, with an error in a change of 23%, against a bar of 9% and 39% for predicting no change", "least_change_taken_as_resolved": "26%"}, "mean bond length": {"bar": "missed, with an error in a change of 2.7% among films, against a bar of 2% and 22% for predicting no change", "least_change_taken_as_resolved": "4%"}, "mean coordination number": {"bar": "missed, with an error in a change of 13% (15% among films), against a bar of 10% and 69% for predicting no change", "least_change_taken_as_resolved": "17%"}}}, "atoms_in_the_cell": {"Ba": 12, "O": 62, "Si": 25}, "density_g_per_cm3": 3.727, "youngs_modulus_gpa": 66.516, "mean_coordination": 5.216, "mean_bond_length_angstrom": 2.215, "formation_energy_ev_per_atom": -3.145, "static_dielectric_constant": 8.349, "refractive_index": 1.634, "tauc_gap_ev": 6.229, "bulk_modulus_gpa": 45.811, "shear_modulus_gpa": 26.437, "electronic_dielectric_constant": 2.63, "hse06_gap_between_levels_at_gamma_ev": 5.564, "failures": [], "structure_from_the_learned_potential": {"cubic_cell_side_angstrom": 11.472, "positions_angstrom": {"Ba": [[7.193, 2.271, 8.237], [2.255, 3.246, 0.67], [5.987, 0.933, 3.939], [11.466, 7.682, 1.909], [5.83, 10.497, 0.307], [7.072, 5.771, 11.404], [2.595, 5.392, 4.954], [6.678, 9.573, 7.616], [5.109, 8.314, 3.536], [9.27, 2.075, 0.907], [9.544, 4.768, 6.562], [11.347, 5.343, 10.394]], "O": [[3.261, 4.894, 2.476], [1.883, 0.131, 0.838], [2.191, 10.237, 5.539], [2.481, 9.398, 11.036], [4.645, 1.586, 11.229], [2.44, 7.089, 7.262], [4.847, 10.717, 5.813], [8.11, 4.133, 1.764], [7.23, 8.533, 10.432], [5.103, 7.274, 7.464], [0.444, 5.976, 3.721], [4.084, 10.842, 2.276], [3.598, 9.448, 7.696], [11.407, 4.578, 1.468], [7.156, 7.778, 4.858], [4.307, 2.393, 8.815], [0.17, 5.746, 7.779], [0.598, 1.761, 8.186], [9.141, 8.706, 3.235], [10.2, 0.301, 5.361], [6.946, 10.114, 2.669], [2.635, 7.953, 4.26], [0.045, 8.22, 6.985], [1.767, 6.905, 0.151], [2.462, 4.157, 9.749], [9.726, 7.15, 5.246], [1.118, 3.481, 3.627], [1.164, 1.742, 5.555], [6.66, 1.39, 1.323], [9.841, 3.24, 8.551], [2.882, 0.321, 9.914], [5.392, 5.38, 5.707], [11.428, 2.743, 10.656], [5.516, 0.07, 9.243], [7.652, 4.587, 4.536], [8.763, 9.7, 0.785], [9.536, 7.346, 11.227], [10.763, 10.848, 7.773], [9.519, 9.678, 9.78], [10.014, 4.162, 3.716], [9.948, 0.874, 9.692], [2.532, 3.226, 7.178], [2.838, 0.551, 7.193], [1.634, 10.038, 2.933], [0.449, 10.745, 10.198], [4.414, 4.871, 8.071], [6.957, 3.045, 10.73], [6.211, 2.825, 5.909], [3.607, 7.595, 9.609], [11.134, 1.43, 3.305], [5.322, 3.816, 3.617], [8.469, 1.774, 3.89], [9.385, 9.47, 6.12], [1.034, 7.81, 9.323], [2.289, 1.163, 3.177], [8.677, 6.325, 2.996], [5.645, 6.11, 2.103], [7.074, 5.355, 7.838], [0.106, 8.93, 4.541], [9.479, 11.17, 2.741], [5.126, 3.734, 1.02], [8.21, 0.085, 7.181]], "Si": [[4.337, 1.039, 9.702], [2.554, 11.239, 2.313], [10.535, 10.857, 9.373], [8.758, 8.715, 10.902], [3.425, 10.64, 6.52], [1.057, 1.896, 3.961], [1.714, 9.231, 4.376], [1.765, 1.775, 7.063], [4.829, 4.747, 2.307], [3.364, 3.723, 8.538], [10.873, 2.226, 9.247], [8.512, 7.481, 4.137], [5.952, 2.46, 0.364], [11.472, 4.601, 3.062], [0.884, 7.149, 7.832], [9.718, 0.837, 3.912], [9.596, 11.016, 6.643], [2.227, 7.869, 10.475], [1.91, 10.901, 10.837], [8.552, 4.698, 3.167], [3.677, 7.855, 8.004], [6.158, 4.1, 4.985], [8.497, 9.931, 2.388], [5.617, 5.673, 7.321], [10.581, 8.451, 5.718]]}}, "structure_relaxed_by_dft": {"cubic_cell_side_angstrom": 11.419, "positions_angstrom": {"Ba": [[7.141, 2.306, 8.19], [2.258, 3.283, 0.693], [5.918, 0.902, 3.874], [0.019, 7.57, 1.941], [5.749, 10.391, 0.282], [7.111, 5.691, 11.32], [2.618, 5.352, 4.978], [6.651, 9.559, 7.625], [5.039, 8.27, 3.474], [9.18, 1.934, 0.884], [9.601, 4.721, 6.508], [11.279, 5.32, 10.341]], "O": [[3.276, 4.984, 2.473], [1.88, 0.151, 0.843], [2.154, 10.187, 5.538], [2.511, 9.372, 10.989], [4.564, 1.601, 11.185], [2.43, 7.124, 7.197], [4.823, 10.66, 5.762], [8.073, 4.014, 1.747], [7.178, 8.479, 10.37], [5.098, 7.275, 7.4], [0.406, 5.905, 3.88], [4.064, 10.742, 2.271], [3.593, 9.452, 7.691], [11.387, 4.715, 1.502], [7.07, 7.682, 4.774], [4.281, 2.421, 8.772], [0.233, 5.699, 7.743], [0.59, 1.773, 8.174], [9.069, 8.572, 3.141], [10.119, 0.408, 5.368], [6.905, 10.053, 2.643], [2.586, 7.899, 4.237], [11.379, 8.173, 6.992], [1.8, 6.869, 0.172], [2.45, 4.194, 9.722], [9.617, 7.115, 5.242], [1.168, 3.448, 3.537], [1.122, 1.784, 5.536], [6.588, 1.34, 1.294], [9.803, 3.281, 8.589], [2.836, 0.343, 9.834], [5.394, 5.364, 5.658], [11.393, 2.707, 10.673], [5.487, 0.097, 9.203], [7.649, 4.474, 4.544], [8.717, 9.704, 0.741], [9.492, 7.312, 11.18], [10.741, 10.809, 7.721], [9.459, 9.618, 9.687], [10.001, 4.03, 3.696], [9.896, 0.871, 9.65], [2.499, 3.256, 7.152], [2.832, 0.587, 7.142], [1.592, 9.997, 2.928], [0.43, 10.675, 10.183], [4.387, 4.896, 8.01], [6.912, 3.011, 10.67], [6.091, 2.768, 5.866], [3.619, 7.56, 9.56], [11.114, 1.389, 3.262], [5.321, 3.816, 3.563], [8.426, 1.758, 3.744], [9.302, 9.478, 6.06], [1.047, 7.791, 9.29], [2.333, 1.135, 3.206], [8.675, 6.184, 2.988], [5.696, 6.113, 2.043], [7.063, 5.327, 7.794], [0.069, 8.885, 4.534], [9.471, 11.037, 2.782], [5.091, 3.736, 1.002], [8.177, 0.125, 7.206]], "Si": [[4.295, 1.061, 9.651], [2.54, 11.171, 2.308], [10.487, 10.801, 9.319], [8.712, 8.676, 10.834], [3.408, 10.609, 6.49], [1.075, 1.88, 3.933], [1.675, 9.184, 4.37], [1.744, 1.798, 7.038], [4.837, 4.776, 2.277], [3.343, 3.753, 8.503], [10.827, 2.231, 9.251], [8.439, 7.374, 4.078], [5.895, 2.443, 0.357], [0.017, 4.581, 3.09], [0.885, 7.136, 7.796], [9.682, 0.829, 3.87], [9.546, 11.006, 6.625], [2.245, 7.836, 10.438], [1.902, 10.863, 10.788], [8.53, 4.558, 3.156], [3.675, 7.852, 7.96], [6.125, 4.054, 4.957], [8.455, 9.85, 2.357], [5.611, 5.677, 7.269], [10.475, 8.415, 5.701]]}}, "run_times": ["melt and quench on the learned potential PET-MAD-S 1.6 (with VASP's single points, to correct its pressure), 5 runs (99 to 101 atoms): 7,138 to 9,799 s each on 4 vCPUs (AMD EPYC).", "r²SCAN+rVV10 relaxation in VASP, 6 runs (99 to 101 atoms): 345 to 860 s each on 16 vCPUs (AMD EPYC, Intel Xeon).", "r²SCAN response to a field in VASP, 4 runs (99 to 101 atoms): 882 to 2,048 s each on 16 vCPUs (AMD EPYC, Intel Xeon).", "r²SCAN+rVV10 force constants in VASP, 4 runs (99 to 101 atoms): 624 to 961 s each on 16 vCPUs (AMD EPYC, Intel Xeon).", "r²SCAN+rVV10 elastic constants in VASP, 6 runs (99 to 101 atoms): 666 to 1,556 s each on 16 vCPUs (AMD EPYC, Intel Xeon).", "HSE06 levels in VASP, 4 runs (99 to 101 atoms): 174 to 267 s each on 16 vCPUs (AMD EPYC, Intel Xeon).", "r²SCAN optical spectrum in VASP, 4 runs (99 to 101 atoms): 443 to 633 s each on 16 vCPUs (AMD EPYC, Intel Xeon).", "melt and quench on the learned potential PET-MAD-S 1.6 (101 atoms): 3,402 s on 4 vCPUs (Intel Xeon)."]}